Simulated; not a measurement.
{"step": "(Cp)* → CHCHCHCHCH*", "abbreviations": {"Cp": "cyclopentadienyl, C5H5"}, "face": "C49-TiSi₂(021)", "about": "Part of a network of reactions for the thermal atomic layer deposition of TiSi2 on itself. The slab was cut from the crystal at rev-vdW-DF2's lattice (a = 3.537, b = 13.585, c = 3.572 Å), and is 8.6 Å thick, with its lowest 56% of atoms held and Si outermost. In rev-vdW-DF2 it had the lowest surface energy, by only 0.1%, of 34 endings of 9 low-index faces that aren't polar, each in its smallest cell, at chemical potentials midway between those of the film's equilibria with its two neighbouring solids. In rev-vdW-DF2's tests of this slab with Cl, CO and an adatom, a finer k-mesh than the energies' moved an energy of adsorption by up to 0.010 eV (0.7%), a wider cell (where the site was the same) by 0.01 eV (0.8%), and more held layers by 0.04 eV (3.3%), where the percentages are of those energies' mean size. By rev-vdW-DF2's static energies this ending would take up more Si even at the film's Si-poor limit, so a lone fragment here binds to a face that would probably be partly covered. The solid TiSi2 of a cycle's reactions is the usual form, against which this one's static energy is -0.015 eV an atom in rev-vdW-DF2. The film is taken to be this form of the crystal, though it may grow in another, or be amorphous.", "method": "Plane-wave PAW DFT in our DFT code. rev-vdW-DF2 made the structures and vibrations, from starts that learned potentials proposed, and r²SCAN+rVV10, optB88-vdW and RPBE are single points on those structures. optB88-vdW is close kin to rev-vdW-DF2, so their agreement shows little, and RPBE has no dispersion, so it binds large fragments too weakly. A star marks what is adsorbed. Each fragment is alone in its cell on a clean face, where a film that grows is crowded and rough. Energies are electronic, with no zero-point energy unless they say so. The slab is Ti30Si60, with its lowest 50 atoms held, in a cell of 1.36 nm² by 25 Å, with a dipole correction. Its k-mesh is 2×2 shifted for structures and 3×3 for energies, which are extrapolated from a Gaussian smearing of 0.2 eV. Each energy had a search for lower electronic states. rev-vdW-DF2's also tested for a magnet, and the other methods have spin only where it found one. Wavenumbers are with the slab held still, so by the reduced mass the stretch of a bond to one of its atoms is too low, by up to about half where that atom is much the lighter. Reactants and products are each at their lowest found, and apart, from runs that aren't among those timed here. Atoms count as bonded within 1.22 times the sum of their covalent radii plus 0.1 Å, and hollows of different stacking aren't told apart.", "search": "The learned potential PET-MAD began 18 scans and 40 guesses with the bonds half made, and refined the lowest, which it also tried at 24 other places. Another learned potential climbed from 32 copies of the lowest tops. DFT tried 4 of the lowest paths, and a lower one may exist. Moves between sites and conformers are taken to be faster than the step. One calculator jumped between all these structures, which is the likely cause of any warning on its trajectory's energy.", "known_errors": ["Against 15 barriers of small molecules on Ru, Rh, Ir and NiAl, derived from measurements (three are those of functionals that match molecular beams, one of them RPBE), the mean absolute error was 0.41 eV (46% of the mean size) in rev-vdW-DF2, 0.50 (55%) in r²SCAN+rVV10, 0.35 (39%) in optB88-vdW and 0.16 (18%) in RPBE. On average rev-vdW-DF2 put the 7 from the gas 0.56 eV (77%) too low, the 5 splittings on the surface 0.29 eV (31%) too low and the 3 recombinations 0.28 eV (22%) too high. In rev-vdW-DF2, 29 differences between them of over 0.2 eV (0.87 on average) were 58% off, and 86% had the right sign. So rev-vdW-DF2 missed our pass mark (0.2 eV and 25%, with differences under 50% off and 85% right in sign). RPBE met it. Trends between faces are barely tested. No measured case had a halogen, a precursor or a large ligand, or was on Mo or a silicide.", "A random 162 steps were searched again on PET-MAD alone, about three times as hard and from another seed. In rev-vdW-DF2 its top was over 0.1 eV lower (about 14% of a typical barrier) in 24, and that much higher in 11. Only 10 of the lower ones were converged saddles that lead to the products, and those were at most 0.5 eV lower.", "As a test of the program alone, VASP made r²SCAN+rVV10 single points on the same structures for 1099 steps of smaller fragments without spin. Its barriers differed from our DFT code's by a mean 0.004 eV (0.6% of their mean size), and by at most 0.03."], "outcome": "The top is a saddle that was converged on DFT's forces, with a negative curvature along its mode. DFT relaxations from its two sides gave the structures before and after it. Those could stop at 0.05 eV/Å, so either may be a shelf and no true minimum.", "top_above_the_reactants_eV": {"rev-vdW-DF2": 0.87, "r²SCAN+rVV10": 0.88, "optB88-vdW": 0.97, "RPBE": 1.16, "range": "0.29 eV, 30% of their mean size (0.10 eV without RPBE)"}, "reaction_energy_eV": {"rev-vdW-DF2": -0.21, "r²SCAN+rVV10": -0.2, "optB88-vdW": -0.12, "RPBE": 0.16, "range": "0.37 eV, 214% of their mean size (0.09 eV without RPBE)", "signs": "differ, but only by RPBE's"}, "rates": {"about": "By transition-state theory, at kT/h over the highest in free energy of the top and the two sides, with no tunnelling, diffusion or count of equivalent paths. Where two fragments meet, a constant is per site, and is to be multiplied by both coverages. The adsorbate's atoms vibrate harmonically on a rigid slab, with imaginary modes and those under 50 cm⁻¹ raised to that, which understates the entropy of what is loosely bound.", "°C": [200, 300, 400], "forward": {"rev-vdW-DF2_zero_point_change_to_the_top_eV": -0.13, "rev-vdW-DF2_prefactor_over_the_top_at_300_°C_per_s": "1.2e+12", "log10_rate_constant_per_s": {"rev-vdW-DF2": [4.2, 5.6, 6.6], "r²SCAN+rVV10": [4.1, 5.5, 6.5], "optB88-vdW": [3.1, 4.7, 5.9], "RPBE": [1.1, 3.1, 4.4], "range": [3.1, 2.5, 2.2], "range_without_RPBE": [1.1, 0.9, 0.7]}}, "backward": {"rev-vdW-DF2_zero_point_change_to_the_top_eV": -0.1, "rev-vdW-DF2_prefactor_over_the_top_at_300_°C_per_s": "1.3e+13", "log10_rate_constant_per_s": {"rev-vdW-DF2": [2.5, 4.4, 5.8], "r²SCAN+rVV10": [2.6, 4.5, 5.8], "optB88-vdW": [2.5, 4.4, 5.7], "RPBE": [3.4, 5.1, 6.4], "range": [0.9, 0.7, 0.7], "range_without_RPBE": [0.1, 0.1, 0.1]}}}, "in_rev-vdW-DF2": {"apart": {"(Cp)*": "C to 1 Si", "CHCHCHCHCH*": "C to 1 Si and 1 Ti (×2); C to 1 Ti (×2)"}, "along_the_path": {"before": {"eV_against_the_top_on_the_structures_mesh": -0.51, "parting_C7–C9_Å": 1.59, "bonded": "C to 1 Si and 1 Ti (×2); C to 1 Si and 2 Ti"}, "top": {"eV_against_the_top_on_the_structures_mesh": 0.0, "parting_C7–C9_Å": 2.21, "bonded": "C to 1 Si and 1 Ti (×2); C to 1 Si and 2 Ti"}, "after": {"eV_against_the_top_on_the_structures_mesh": -0.63, "parting_C7–C9_Å": 3.13, "bonded": "C to 1 Si; C to 1 Si and 2 Ti; H to 1 Ti"}}, "at_the_top": {"bonds_to_the_slab_Å": {"C1–Si(s)": [2.09], "C1–Ti(s)": [2.37], "C7–Si(s)": [1.89], "C7–Ti(s)": [2.48], "C9–Si(s)": [1.96], "C9–Ti(s)": [2.38, 2.41]}, "own_bonds_Å": {"C1–C3": 1.49, "C3–C5": 1.35, "C5–C7": 1.47, "C1–C9": 1.58}, "bader_charge_e": -2.12, "bader_charges_e": {"C1": -0.56, "C3": -0.05, "C5": -0.02, "C7": -0.83, "C9": -0.92}, "work_function_eV": {"clean": 4.95, "with_it": 4.37}, "d_band_centre_of_the_bonded_atoms_when_clean_eV": 1.01, "largest_move_of_a_slab_atom_Å": 0.25, "wavenumbers_cm-1": "283i 143 176 213 244 304 391 507 553 590 669 712 772 807 838 874 961 996 1015 1102 1111 1157 1196 1316 1555 2873 2893 2966 3057 3100", "structure_Å": "C1 0.00 0.00 0.97; H2 1.00 -0.23 1.38; C3 -1.04 -0.34 1.98; H4 -0.89 -1.19 2.65; C5 -2.12 0.47 2.04; H6 -2.89 0.33 2.81; C7 -2.34 1.48 1.00; H8 -2.74 2.44 1.37; C9 -0.15 1.55 0.68; H10 -0.09 1.98 1.70; Ti(s) 1.14 0.47 -1.05; Si(s) -0.58 -1.45 -0.42; Ti(s) -1.44 2.66 -0.98; Si(s) -3.26 0.72 -0.45; Si(s) 1.06 2.93 0.00"}}, "run_times": ["a search for a fragment's poses with the learned potential PET-MAD (100 atoms): 611 s on 16 vCPUs (AMD EPYC).", "a search for a step's saddles with the learned potential PET-MAD (100 atoms): 602 s on 16 vCPUs (Intel Xeon).", "rev-vdW-DF2 search for a saddle and its ends in our DFT code, with the learned potential PET-MAD choosing the steps, 2 runs (100 atoms): 299 to 909 s each on 16 vCPUs (AMD EPYC, Intel Xeon).", "rev-vdW-DF2 relaxation of a slab in our DFT code (90 atoms): 52 s on 16 vCPUs (Intel Xeon).", "rev-vdW-DF2 single point on a slab in our DFT code, with a search for lower electronic states, 3 runs (90 to 100 atoms): 31 to 505 s each on 16 vCPUs (AMD EPYC, Intel Xeon).", "r²SCAN+rVV10 single point on a slab in our DFT code, with a search for lower electronic states, 2 runs (90 to 100 atoms): 119 to 290 s each on 16 vCPUs (AMD EPYC).", "optB88-vdW single point on a slab in our DFT code, with a search for lower electronic states, 2 runs (90 to 100 atoms): 33 to 56 s each on 16 vCPUs (AMD EPYC).", "RPBE single point on a slab in our DFT code, with a search for lower electronic states, 2 runs (90 to 100 atoms): 44 to 51 s each on 16 vCPUs (AMD EPYC).", "searches for saddles and their ends with a learned potential, and not DFT (100 atoms): 23 s on one shared H100.", "rev-vdW-DF2 force constants of an adsorbate by finite differences in our DFT code, 2 runs (100 atoms): 1,269 to 1,288 s each on 16 vCPUs (Intel Xeon)."]}